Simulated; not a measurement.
{"material": "amorphous SiO₂/largely crystalline HfO₂ with an oxide layer of 50% Sn and 50% Sr", "family": "dipole layers between amorphous silica and largely crystalline hafnia", "design": {"dopant": "Sr", "codopant": "Sn", "share": 50}, "added_cations_1e14_per_cm2": {"Sn": 3.63, "Sr": 3.63}, "method": "Learned potentials made this structure. NEP89 quenched the two films, and PET-MAD relaxed them, and then, with every mass set to 25 u, melted the middle of the stack at 5000 K, held it at 3200 K for 4.5 ps, cooled it to 1400 K in 9 ps and then to 100 K, and relaxed it. r²SCAN at 500 eV (PAW, Γ point, dipole correction) then relaxed it for up to 12 steps, towards 0.12 eV/Å. Atoms tagged 0 stayed where the potentials put them, and those tagged 2 moved as one body. The undoped stacks' and crystalline oxides' values were calculated beforehand in the DFT code, with the same PAW files. A threshold shift is the vacuum step of a blank, which is the same stack with a layer of HfO₂, less this stack's.", "check_against_measurements": "This method missed its check: for six elements, differences between mean shifts were 0.32 V off, where 0.25 was allowed and predicting no change gives 0.44. That supports a large change's direction, and not its size. The other quantities are unchecked. No measured shift was compared for Sn. Measured with Sr alone, in other stacks: the most negative of five caps of unknown dose (Kirsch et al., Applied Physics Letters, 2008), whose shifts were 0.25 to 0.6 V in size (Sivasubramani et al., VLSI Symposium 2007).", "limits": "There is no silicon channel, gate metal or fixed charge, and the layer was put at the interface by hand. The potentials have no explicit long-range electrostatics. PET-MAD's energies favour large dipoles more than r²SCAN's do, so it probably exaggerates differences between layers. The slab's free faces can set its gap. The melt's height is fixed by an assumed volume for each oxide, which the added thickness mostly repeats.", "note": "This is one small glass. Its step scatters from glass to glass by 0.6 to 1.2 V, depending on the layer, so only the mean of many is a prediction. A state's shares are as the DFT code divides it among the atoms, and another division would give other shares.", "zero_of_the_shifts": "The blank only adds HfO₂ to HfO₂, which should shift nothing, yet its vacuum step lies 0.26 ± 0.05 V from that of the stack with no layer, for an unknown cause. So the zero of these shifts is unsure by about that much, and those from the blank were mostly more negative than the measured ones.", "threshold_shift_of_all_cells_V": {"mean": -0.624, "standard_error": 0.077, "cells": 123, "mean_from_the_stack_with_no_layer": -0.378}, "r2SCAN": {"vacuum_step_hafnia_less_silica_eV": -3.115, "slab_gap_eV": 1.876, "highest_filled_state_shares": {"Si": 0.05, "O": 0.93, "Hf": 0.0, "Sr": 0.02, "Sn": 0.0}, "lowest_empty_state_shares": {"Si": 0.0, "O": 0.42, "Hf": 0.57, "Sr": 0.0, "Sn": 0.01}, "threshold_shift_V": 1.32, "largest_force_left_eV_per_angstrom": 0.085, "dopants": {"Sn": {"effective_coordination_number": 4.5, "oxygen_bond_angstrom": 2.001, "share_of_its_oxygens_on_Si": 0.22, "share_of_its_oxygens_on_Hf": 0.78}, "Sr": {"effective_coordination_number": 5.72, "oxygen_bond_angstrom": 2.56, "share_of_its_oxygens_on_Si": 0.35, "share_of_its_oxygens_on_Hf": 0.78}}, "Si_O_Si_bridges": 43, "oxygens_on_one_Si": 10, "O_O_bonds": 0}, "structure_from_the_learned_potentials": {"cell_angstrom": [10.5, 10.5, 29.0], "elements": "Si O O Si O O Si O O O O O O O O O O O Si Si O Si O O O O Si Si O O Si O O Si Si O Si O Si Si O O O O Si Si O O O O O O O Si Si O O O Si Si Si O O Si O O O Si O O O Si O O O O Hf O O O O Hf O O O O Hf O O O O O O Hf O Hf O O Hf O O O O Hf Hf Hf Hf Hf O Hf Hf Hf Hf O Hf Hf Hf O Hf O O O O Hf O Hf O O O O O O O O O O Hf O O Hf O Hf O O Sr Sn O O O O Sn O Sn Sr O O O Sr Sr O O O Sn O", "tags": "00100110100011011001000010011011101100100111100001101101110010010111010111121121111211222212122221221222112121112122112211122111221212221122211211111111111111111111", "positions_angstrom": [[9.808, 4.388, 5.952], [6.827, 3.411, 7.746], [0.949, 8.93, 13.949], [0.954, 9.727, 6.4], [6.502, 7.398, 5.404], [6.719, 9.858, 10.53], [2.985, 4.512, 9.177], [2.878, 5.903, 8.308], [8.331, 7.783, 9.724], [0.759, 0.532, 5.414], [5.803, 4.938, 5.956], [9.678, 7.114, 7.408], [5.421, 5.391, 12.372], [2.384, 1.758, 11.464], [9.866, 4.404, 7.567], [3.157, 8.302, 9.363], [1.079, 4.716, 12.259], [4.779, 7.23, 7.241], [6.358, 0.833, 6.388], [9.841, 0.292, 10.831], [8.28, 4.0, 5.558], [10.03, 7.358, 5.845], [0.396, 3.266, 5.46], [7.738, 0.859, 7.287], [5.058, 6.584, 9.689], [0.888, 8.255, 5.719], [6.811, 3.658, 6.15], [0.164, 7.518, 14.123], [2.861, 9.742, 11.413], [4.859, 0.7, 7.104], [10.377, 4.28, 9.11], [3.817, 7.286, 11.849], [6.723, 3.971, 10.206], [3.263, 0.778, 7.538], [5.832, 3.218, 9.025], [3.434, 4.897, 10.708], [3.914, 7.117, 8.584], [10.159, 9.804, 7.422], [6.288, 0.878, 10.872], [6.037, 6.415, 6.599], [4.265, 3.652, 8.565], [10.101, 6.782, 12.744], [5.703, 1.683, 9.566], [1.485, 3.84, 9.124], [7.801, 8.692, 11.023], [0.844, 1.93, 6.265], [7.196, 6.24, 7.758], [6.655, 10.052, 5.407], [10.175, 5.834, 5.278], [0.795, 10.489, 10.134], [10.312, 5.609, 10.098], [2.39, 1.992, 6.828], [1.42, 7.334, 11.122], [2.276, 0.483, 10.467], [7.415, 8.677, 5.801], [9.155, 9.513, 11.523], [9.294, 3.28, 9.793], [3.125, 0.81, 9.144], [9.21, 0.554, 7.934], [8.287, 7.394, 8.176], [0.482, 6.06, 11.525], [6.299, 2.237, 5.543], [8.869, 8.301, 5.157], [2.783, 8.176, 10.966], [10.222, 1.77, 7.464], [8.712, 3.948, 12.236], [7.542, 1.801, 11.339], [4.629, 5.992, 11.148], [7.6, 8.695, 7.443], [8.953, 0.542, 9.492], [2.43, 9.941, 7.068], [8.071, 3.275, 10.902], [7.559, 5.528, 19.072], [6.127, 0.073, 20.22], [0.719, 3.916, 17.942], [6.253, 9.059, 23.832], [9.423, 4.586, 18.711], [6.047, 7.804, 20.1], [2.755, 9.062, 23.834], [9.049, 2.744, 19.073], [6.032, 5.998, 15.649], [9.899, 7.806, 17.113], [4.689, 0.32, 18.061], [4.5, 6.656, 21.83], [10.064, 1.519, 11.825], [9.388, 5.58, 16.938], [4.498, 2.658, 23.406], [9.752, 6.62, 23.791], [1.002, 9.381, 22.021], [2.752, 3.807, 23.843], [9.848, 8.072, 19.317], [6.249, 1.366, 23.777], [4.713, 7.983, 17.998], [2.752, 10.496, 22.3], [0.994, 1.41, 21.821], [6.254, 10.497, 22.304], [4.498, 1.406, 21.82], [3.305, 0.372, 14.697], [9.753, 0.0, 22.307], [9.753, 9.064, 23.838], [10.007, 5.648, 20.232], [4.503, 9.379, 22.015], [8.002, 1.41, 21.824], [4.504, 7.912, 23.41], [7.971, 7.307, 19.762], [7.87, 1.245, 19.615], [0.999, 2.658, 23.411], [6.171, 7.612, 16.667], [6.247, 3.807, 23.834], [1.105, 7.167, 19.794], [2.702, 4.246, 18.383], [0.066, 3.063, 12.961], [8.005, 7.913, 23.411], [1.889, 1.226, 16.743], [6.25, 5.247, 22.31], [2.75, 5.248, 22.316], [3.345, 2.276, 15.85], [4.025, 2.828, 17.734], [1.002, 7.914, 23.416], [9.75, 1.368, 23.781], [6.09, 9.246, 15.622], [1.066, 6.697, 17.876], [3.117, 0.191, 20.118], [9.752, 5.25, 22.317], [8.005, 6.658, 21.829], [4.359, 6.641, 19.631], [7.866, 7.906, 17.716], [6.221, 2.662, 19.518], [8.003, 4.132, 22.024], [8.006, 9.381, 22.018], [2.594, 5.57, 20.084], [2.752, 6.619, 23.787], [3.59, 3.036, 13.961], [2.748, 1.365, 23.772], [1.001, 4.134, 22.029], [6.255, 6.617, 23.781], [4.582, 9.449, 19.513], [9.483, 0.198, 20.194], [4.497, 4.13, 22.018], [8.0, 2.661, 23.411], [9.749, 3.809, 23.843], [4.422, 1.875, 19.608], [1.054, 1.664, 14.107], [0.998, 6.661, 21.833], [0.878, 1.232, 19.097], [1.258, 10.499, 15.211], [4.485, 5.293, 18.28], [2.95, 8.094, 19.855], [2.742, 2.926, 19.853], [5.252, 0.853, 12.119], [0.564, 4.855, 15.984], [7.641, 0.696, 17.695], [3.586, 1.339, 12.956], [6.253, 3.969, 17.281], [5.466, 2.046, 15.737], [2.523, 4.243, 16.149], [9.978, 3.869, 14.707], [7.59, 5.923, 13.399], [3.517, 5.421, 13.923], [1.218, 6.439, 14.856], [7.226, 7.776, 12.149], [9.395, 7.602, 15.14], [6.077, 0.425, 16.587], [0.319, 9.474, 16.706]]}, "structure_after_r2SCAN": {"cell_angstrom": [10.5, 10.5, 29.0], "elements": "Si O O Si O O Si O O O O O O O O O O O Si Si O Si O O O O Si Si O O Si O O Si Si O Si O Si Si O O O O Si Si O O O O O O O Si Si O O O Si Si Si O O Si O O O Si O O O Si O O O O Hf O O O O Hf O O O O Hf O O O O O O Hf O Hf O O Hf O O O O Hf Hf Hf Hf Hf O Hf Hf Hf Hf O Hf Hf Hf O Hf O O O O Hf O Hf O O O O O O O O O O Hf O O Hf O Hf O O Sr Sn O O O O Sn O Sn Sr O O O Sr Sr O O O Sn O", "tags": "00100110100011011001000010011011101100100111100001101101110010010111010111121121111211222212122221221222112121112122112211122111221212221122211211111111111111111111", "positions_angstrom": [[9.808, 4.388, 5.952], [6.827, 3.411, 7.746], [0.633, 9.202, 13.731], [0.954, 9.727, 6.4], [6.502, 7.398, 5.404], [6.681, 9.882, 10.473], [2.979, 4.509, 9.163], [2.878, 5.903, 8.308], [8.334, 7.806, 9.725], [0.759, 0.532, 5.414], [5.803, 4.938, 5.956], [9.678, 7.114, 7.408], [5.37, 5.358, 12.357], [2.371, 1.78, 11.433], [9.866, 4.404, 7.567], [3.171, 8.318, 9.338], [0.963, 4.86, 12.2], [4.779, 7.23, 7.241], [6.358, 0.833, 6.388], [9.81, 0.344, 10.871], [8.28, 4.0, 5.558], [10.03, 7.358, 5.845], [0.396, 3.266, 5.46], [7.738, 0.859, 7.287], [5.055, 6.57, 9.679], [0.888, 8.255, 5.719], [6.811, 3.658, 6.15], [-0.083, 7.748, 13.859], [2.893, 9.762, 11.395], [4.859, 0.7, 7.104], [10.389, 4.296, 9.084], [3.813, 7.295, 11.817], [6.68, 3.992, 10.174], [3.263, 0.778, 7.538], [5.813, 3.222, 8.996], [3.406, 4.905, 10.695], [3.914, 7.117, 8.584], [10.159, 9.804, 7.422], [6.292, 0.9, 10.83], [6.037, 6.415, 6.599], [4.265, 3.652, 8.565], [9.927, 6.948, 12.502], [5.672, 1.695, 9.55], [1.483, 3.838, 9.123], [7.752, 8.719, 10.993], [0.844, 1.93, 6.265], [7.196, 6.24, 7.758], [6.655, 10.052, 5.407], [10.175, 5.834, 5.278], [0.767, 10.487, 10.21], [10.305, 5.683, 9.98], [2.39, 1.992, 6.828], [1.42, 7.41, 11.096], [2.257, 0.486, 10.468], [7.415, 8.677, 5.801], [9.064, 9.579, 11.547], [9.315, 3.316, 9.814], [3.1, 0.807, 9.142], [9.21, 0.554, 7.934], [8.287, 7.394, 8.176], [0.405, 6.183, 11.406], [6.299, 2.237, 5.543], [8.869, 8.301, 5.157], [2.804, 8.214, 10.932], [10.222, 1.77, 7.464], [8.594, 4.02, 12.171], [7.548, 1.823, 11.285], [4.616, 5.981, 11.126], [7.6, 8.695, 7.443], [8.968, 0.587, 9.499], [2.43, 9.941, 7.068], [8.028, 3.309, 10.834], [7.019, 5.713, 18.78], [5.585, 0.288, 19.895], [0.252, 4.216, 17.724], [5.725, 9.287, 23.503], [8.875, 4.77, 18.374], [5.516, 8.016, 19.772], [2.226, 9.29, 23.505], [8.506, 2.902, 18.603], [5.486, 6.134, 15.417], [9.331, 8.092, 16.808], [4.207, 0.476, 17.731], [3.971, 6.884, 21.5], [10.056, 1.559, 11.902], [8.865, 5.834, 16.668], [3.969, 2.886, 23.076], [9.223, 6.848, 23.461], [0.473, 9.609, 21.691], [2.223, 4.035, 23.514], [9.316, 8.27, 19.024], [5.72, 1.593, 23.447], [4.154, 8.151, 17.676], [2.223, 10.724, 21.971], [0.465, 1.638, 21.492], [5.725, 10.724, 21.974], [3.969, 1.634, 21.491], [2.978, 0.543, 14.506], [9.224, 0.228, 21.977], [9.225, 9.292, 23.509], [9.472, 5.833, 19.9], [3.974, 9.607, 21.685], [7.473, 1.637, 21.495], [3.975, 8.14, 23.081], [7.432, 7.495, 19.43], [7.341, 1.426, 19.246], [0.47, 2.886, 23.081], [5.61, 7.785, 16.358], [5.718, 4.035, 23.504], [0.565, 7.346, 19.449], [2.248, 4.404, 18.136], [-0.093, 3.264, 12.903], [7.476, 8.14, 23.082], [1.596, 1.229, 16.658], [5.721, 5.475, 21.98], [2.222, 5.476, 21.987], [2.772, 2.478, 15.587], [3.564, 2.999, 17.448], [0.474, 8.142, 23.086], [9.221, 1.596, 23.452], [5.561, 9.381, 15.269], [0.544, 6.968, 17.48], [2.597, 0.386, 19.802], [9.223, 5.478, 21.988], [7.476, 6.886, 21.499], [3.824, 6.856, 19.323], [7.304, 8.114, 17.398], [5.735, 2.855, 19.221], [7.474, 4.36, 21.694], [7.477, 9.609, 21.689], [2.056, 5.774, 19.765], [2.223, 6.847, 23.458], [3.266, 3.237, 13.737], [2.219, 1.593, 23.442], [0.472, 4.362, 21.699], [5.726, 6.845, 23.452], [4.04, 9.644, 19.175], [8.955, 0.414, 19.877], [3.968, 4.358, 21.689], [7.471, 2.889, 23.081], [9.22, 4.037, 23.514], [3.944, 2.043, 19.284], [0.803, 2.046, 14.327], [0.469, 6.889, 21.504], [0.363, 1.438, 18.8], [0.917, 10.674, 15.055], [4.023, 5.454, 18.049], [2.384, 8.29, 19.521], [2.276, 3.101, 19.595], [5.308, 0.906, 12.136], [0.199, 5.285, 15.82], [7.082, 0.799, 17.367], [3.655, 1.517, 12.872], [5.738, 4.126, 16.97], [4.973, 2.22, 15.401], [2.085, 4.466, 15.943], [9.7, 4.248, 14.52], [7.496, 5.959, 13.345], [3.328, 5.62, 13.791], [0.99, 6.737, 14.629], [7.115, 7.809, 12.091], [9.105, 7.76, 14.833], [5.536, 0.573, 16.213], [-0.275, 9.769, 16.43]]}, "run_times": ["melt and quench of 2 cells with the learned potential PET-MAD, 64 runs (164 atoms): 2,154 to 6,388 s each on 4 vCPUs (AMD EPYC, Intel Xeon).", "r²SCAN relaxation, 127 runs (164 atoms): 113 to 1,072 s each on 16 vCPUs (AMD EPYC, Intel Xeon).", "HSE06 single point, 3 runs (164 atoms): 432 to 1,224 s each on 16 vCPUs (AMD EPYC, Intel Xeon)."]}